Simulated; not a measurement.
{"formula": "Pd5PtAs", "space_group": "P4/mmm", "property": "relaxed structure and formation energy", "method": {"name": "r²SCAN", "program": "dft", "known_error": "On alloys and other crystals with few anions or none in our tests, it missed measured formation enthalpies by 0.05 eV per atom and volumes by 1.5% on average. Its competing phases and elements may have used any of our builds. Put on one zero, their energies agreed within 0.13 meV per atom in nine of ten, but about one magnetic run in fifty ended in another state."}, "notes": ["A learned potential took the relaxation's first steps, and DFT finished it. No distortion of lower symmetry was looked for, except any that an order of spins or orbitals brings, so the crystal may be unstable against one.", "The values with spin–orbit coupling rest on a further run, with no atom moved. All the others leave it out.", "The hull is built from a list of measured and predicted phases of these elements, in the same method. Most of those were relaxed by a learned potential and then loosely by DFT, which in a few left the potential's cell as it was.", "In our tests the cohesive energies of 22 transition metals missed by 0.4 eV per atom on average, and a compound carries its elements' errors in proportion.", "The states at the Fermi level are averaged over about 0.1 eV.", "A label such as Pd1 counts that element's sites, in the structure's order.", "The formation energy is relative to fcc Pd (ferromagnetic in r²SCAN, unlike the real metal; the moments lower that metal by about 10 meV per Pd atom), fcc Pt and black As (not its usual form).", "Our list of phases has no other structure of this formula, so none was compared."], "structure": {"cell": {"a": 3.948, "c": 7.025}, "sites": [["Pd", "1a", 0, 0, 0], ["Pd", "4i", 0, 0.5, 0.2874], ["Pt", "1c", 0.5, 0.5, 0], ["As", "1b", 0, 0, 0.5]], "relaxed_in": "r²SCAN", "before_relaxation": {"source": "a calculated one from the Alexandria database", "space_group": "P4/mmm", "cell": {"a": 3.992, "c": 7.079}, "sites": [["Pd", "1a", 0, 0, 0], ["Pd", "4i", 0, 0.5, 0.2872], ["Pt", "1c", 0.5, 0.5, 0], ["As", "1b", 0, 0, 0.5]]}}, "values": {"formation_energy_eV_per_atom": -0.217, "energy_above_hull_meV_per_atom": 19, "cohesive_energy_eV_per_atom": 4.37, "band_gap_eV": 0.0, "states_at_fermi_level_per_eV_per_atom": 0.53, "unenhanced_sommerfeld_coefficient_mJ_per_K2_per_mol_of_atoms": 1.25, "density_g_per_cm3": 12.16, "volume_Å3_per_atom": 15.64, "magnetic_order": "none", "formation_energy_with_spin_orbit_eV_per_atom": -0.216, "band_gap_with_spin_orbit_eV": 0.0, "states_at_fermi_level_with_spin_orbit_per_eV_per_atom": 0.63, "dimensions_of_bonding": 3, "is_polar": false, "nearest_neighbours_Å": {"Pd–As": 2.48, "Pd–Pt": 2.79}, "neighbours": {"Pd1": "4 Pt at 2.79 Å and 8 Pd at 2.82 Å [cuboctahedron]", "Pd2": "2 As at 2.48 Å (106° apart), 7 Pd (4 at 2.79, 2 at 2.82 and 1 at 2.99 Å) and 2 Pt at 2.82 Å", "Pt": "12 Pd (4 at 2.79 and 8 at 2.82 Å) [cuboctahedron]", "As": "8 Pd at 2.48 Å [AsPd₈ cube]"}, "shortest_distances_of_other_pairs_Å": {"Pt–Pt": 3.95}, "lowest_mixture_of_other_formulas": [{"formula": "Pd5As", "space_group": "C2/m", "share_of_atoms": 0.714, "formation_energy_eV_per_atom": -0.273, "structure_is_from": "the Materials Project"}, {"formula": "PdPt3", "space_group": "Cmmm", "share_of_atoms": 0.191, "formation_energy_eV_per_atom": -0.03, "structure_is_from": "Alexandria"}, {"formula": "Pd3As", "space_group": "I-4", "share_of_atoms": 0.095, "formation_energy_eV_per_atom": -0.368, "structure_is_from": "the Materials Project"}], "energy_above_that_mixture_meV_per_atom": 19}, "notes_on_the_results": {"notes": ["The relaxed crystal is itself among the listed phases, one from Alexandria.", "No lower state came from starting with parallel or opposed spins."]}, "run_times": {"relaxation_and_ground_state": ["The learned potential PET-MAD, first guess at the structure, which DFT may not use (7 atoms): 11 s on 4 vCPUs (Intel Xeon).", "r²SCAN single point, 12 runs: from 5 s (7 atoms, 384 k-points, light settings) to 15 s (14 atoms, 150 k-points, spin-polarised, light settings) on 4 vCPUs (AMD EPYC), summing to 2.0 min.", "r²SCAN single point (14 atoms, 192 k-points, spin-polarised, light settings): 15 s on 16 vCPUs (AMD EPYC).", "r²SCAN relaxation (7 atoms, 384 k-points, 5 steps): 13 s on 4 vCPUs (AMD EPYC).", "r²SCAN relaxation (7 atoms, 810 k-points, 4 steps): 7 s on 16 vCPUs (AMD EPYC).", "r²SCAN single point with band energies (7 atoms, 392 k-points, bands at 205 k-points): 17 s on 4 vCPUs (AMD EPYC).", "r²SCAN single point with density of states (7 atoms, 216 k-points, 1,728-point k-mesh for the density of states): 16 s on 4 vCPUs (AMD EPYC).", "r²SCAN+SOC single point with density of states (7 atoms, 216 k-points, 1,728-point k-mesh for the density of states): 16 s on 16 vCPUs (AMD EPYC).", "Together these used 22 vCPU-minutes."]}}